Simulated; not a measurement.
{"formula": "Cs2KZrCl6", "space_group": "Fm-3m", "property": "electric field gradients and quadrupole couplings", "method": {"name": "r²SCAN+rVV10", "program": "dft", "known_error": "In our tests on 74 crystals, none a known magnet or with a U, 83 quadrupole couplings lay typically 10% from the measured ones, but small ones can be far off, and in four salts with nearly degenerate d orbitals Fe's Mössbauer splittings were mostly 1.6 to 3 times too large."}, "notes": ["The gradients are for atoms at rest. Vzz is the tensor's principal value of largest size. A coupling is the size of eQVzz/h, for the isotope's tabulated quadrupole moment Q (Stone, IAEA, INDC(NDS)-0833, 2021).", "The gradients are those of the magnetic state, whose order, uneven filling of the orbitals or slight distortion can give a site a gradient or an asymmetry that the structure's symmetry forbids. Where it makes a site's atoms differ, the largest is given. An NQR line leaves out the hyperfine field of that order, which would split it.", "The remaining notes are on the crystal's structure and ground state.", "Without a U, the gap in r²SCAN+rVV10 of a compound with moments on an open d shell can be several times too narrow.", "r²SCAN+rVV10 can choose the wrong magnetic order, or give one to a crystal that really has none."], "caution": "The crystal's structure or ground state is in some doubt; see the notes after the results.", "values": {"sites": {"Cs": {"Vzz_1e21_V_per_m2": -1.4, "asymmetry": 0.0, "isotope": "133Cs", "quadrupole_coupling_size_MHz": 0.116, "highest_NQR_line_MHz": 0.025}, "K": {"Vzz_1e21_V_per_m2": 0.132, "asymmetry": 0.0, "isotope": "39K", "quadrupole_coupling_size_MHz": 0.192, "highest_NQR_line_MHz": 0.096}, "Zr": {"Vzz_1e21_V_per_m2": -11.4, "asymmetry": 0.0, "isotope": "91Zr", "quadrupole_coupling_size_MHz": 48.4, "highest_NQR_line_MHz": 14.5}, "Cl": {"Vzz_1e21_V_per_m2": 4.25, "asymmetry": 0.4, "Vzz_axis": "along ⟨100⟩ (towards a neighbouring Zr)", "isotope": "35Cl", "quadrupole_coupling_size_MHz": 8.4, "highest_NQR_line_MHz": 4.31}}}, "structure": {"cell": {"a": 10.911}, "sites": [["Cs", "8c", 0.25, 0.25, 0.25], ["K", "4a", 0, 0, 0], ["Zr", "4b", 0.5, 0.5, 0.5], ["Cl", "24e", 0.2675, 0, 0]], "relaxed_in": "r²SCAN+rVV10", "starting_structure": "a calculated one from the Alexandria database"}, "ground_state": {"method": "r²SCAN+rVV10", "program": "dft", "energy_above_hull_meV_per_atom": 42, "magnetic_order": "ferromagnetic", "kind_of_order_is_decided_in_this_method": false}, "notes_on_the_results": {"notes": ["By Löwdin's projections, Cl's p orbital along the axis of Vzz holds 1.79 electrons, and the two across it 1.87 each on average. These counts move charge from anions to cations, so they compare only between sites with like neighbours, and to about 0.03 electron. In our tests an imbalance of under 0.2 electron followed the gradient poorly.", "The remaining notes are on the crystal's structure and ground state.", "The magnetic order is undecided, since the lowest states are too close to rank with confidence. The spins lie 7.6 Å or more apart and hardly couple, so they would be paramagnetic at all but the lowest temperatures.", "A distortion to a lower symmetry strains the crystal by up to 2.4% and shifts atoms by up to 0.06 Å, which is averaged out in the structure that is given."]}, "run_times": {"this_property": ["r²SCAN+rVV10 single point with electric field gradients (10 atoms, 5×5×5 k-mesh, spin-polarised): 68 s on 4 vCPUs (Intel Xeon).", "r²SCAN+rVV10 single point (10 atoms, 5×5×5 k-mesh, spin-polarised): 93 s on 4 vCPUs (Intel Xeon).", "Together these used 11 vCPU-minutes."]}}